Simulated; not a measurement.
{"material": "amorphous SiO₂/largely crystalline HfO₂ with an oxide layer of 75% Ac and 25% Pm", "family": "dipole layers between amorphous silica and largely crystalline hafnia", "design": {"dopant": "Ac", "codopant": "Pm", "share": 25}, "added_cations_1e14_per_cm2": {"Ac": 5.44, "Pm": 1.81}, "method": "Learned potentials made this structure. NEP89 quenched the two films, and PET-MAD relaxed them, and then, with every mass set to 25 u, melted the middle of the stack at 5000 K, held it at 3200 K for 4.5 ps, cooled it to 1400 K in 9 ps and then to 100 K, and relaxed it. r²SCAN in our DFT code at 500 eV (PAW, Γ point, dipole correction) then relaxed it for up to 12 steps, towards 0.12 eV/Å. Atoms tagged 0 stayed where the potentials put them, and those tagged 2 moved as one body. The undoped stacks' and crystalline oxides' values were calculated beforehand in our DFT code, with the same PAW files. A threshold shift is the vacuum step of a blank, which is the same stack with a layer of HfO₂, less this stack's. The learned potential is poor for open 4f shells, so it melted La in place of Pm, and only the DFT relaxation tells the two apart. There Pm is trivalent, with its 4f electrons held in the core, so their levels are left out of the gap.", "check_against_measurements": "This method missed its check: for six elements, differences between mean shifts were 0.32 V off, where 0.25 was allowed and predicting no change gives 0.44. That supports a large change's direction, and not its size. The other quantities are unchecked. No measured shift was compared for Ac. No measured shift was compared for Pm.", "limits": "There is no silicon channel, gate metal or fixed charge, and the layer was put at the interface by hand. The potentials have no explicit long-range electrostatics. PET-MAD's energies favour large dipoles more than r²SCAN's do, so it probably exaggerates differences between layers. The slab's free faces can set its gap. The melt's height is fixed by an assumed volume for each oxide, which the added thickness mostly repeats.", "note": "This is one small glass. Its step scatters from glass to glass by 0.6 to 1.2 V, depending on the layer, so only the mean of many is a prediction. A state's shares are as our DFT code divides it among the atoms, and another division would give other shares.", "caution": "Some of these results are doubtful; see the notes after them.", "zero_of_the_shifts": "The blank only adds HfO₂ to HfO₂, which should shift nothing, yet its vacuum step lies 0.26 ± 0.05 V from that of the stack with no layer, for an unknown cause. So the zero of these shifts is unsure by about that much, and those from the blank were mostly more negative than the measured ones.", "threshold_shift_of_all_cells_V": {"mean": -0.536, "standard_error": 0.059, "cells": 127, "mean_from_the_stack_with_no_layer": -0.267}, "r2SCAN": {"vacuum_step_hafnia_less_silica_eV": -1.333, "slab_gap_eV": 4.274, "highest_filled_state_shares": {"O": 0.92, "Si": 0.0, "Hf": 0.01, "Ac": 0.06, "Pm": 0.01}, "lowest_empty_state_shares": {"O": 0.46, "Si": 0.0, "Hf": 0.54, "Ac": 0.0, "Pm": 0.0}, "threshold_shift_V": -0.525, "largest_force_left_eV_per_angstrom": 0.409, "dopants": {"Ac": {"effective_coordination_number": 5.79, "oxygen_bond_angstrom": 2.533, "share_of_its_oxygens_on_Si": 0.48, "share_of_its_oxygens_on_Hf": 0.41}, "Pm": {"effective_coordination_number": 5.64, "oxygen_bond_angstrom": 2.384, "share_of_its_oxygens_on_Si": 0.5, "share_of_its_oxygens_on_Hf": 0.33}}, "Si_O_Si_bridges": 44, "oxygens_on_one_Si": 9, "O_O_bonds": 0}, "structure_from_the_learned_potentials": {"cell_angstrom": [10.5, 10.5, 30.0], "elements": "O O Si O Si O O O O O Si Si O O O O O O O Si O O Si O O O O O Si O O O O Si O Si O Si O O Si O O O Si O O O Si O Si Si Si Si Si O O O O O O O O O Si Si Si Si O Si O Si Hf O O O Hf Hf O O O O O O Hf Hf O O O O O O O O O O O O O O O Hf Hf O O Hf Hf O O Hf Hf O O O Hf O O Hf Hf Hf O Hf O O O O O Hf O O Hf Hf O Hf O O O O Hf Hf O O Hf Hf Ac Ac O O Ac O Pm O O O O O O Ac Pm Ac O O O Ac", "tags": "00010011011110000011101100110101000001010110010010111111110011111000000011221221212122212111122122222211211112222122112211212112221121111212111211111111111111111111", "positions_angstrom": [[3.497, 2.172, 6.479], [4.709, 10.22, 8.806], [0.591, 2.062, 8.841], [8.127, 5.634, 10.775], [2.102, 1.363, 6.489], [1.678, 7.81, 5.381], [0.768, 2.106, 10.506], [2.042, 1.479, 12.8], [9.574, 1.588, 8.497], [7.551, 2.29, 10.252], [7.625, 6.002, 9.271], [2.934, 8.433, 11.38], [5.471, 3.168, 11.68], [1.025, 2.388, 5.824], [9.637, 4.157, 6.572], [4.038, 8.484, 6.033], [7.383, 0.137, 8.448], [5.687, 0.768, 6.639], [5.944, 5.443, 12.588], [4.734, 4.637, 11.824], [3.135, 9.993, 11.659], [10.448, 8.305, 9.114], [4.474, 1.025, 9.708], [6.512, 7.177, 9.636], [1.365, 6.654, 7.762], [8.922, 6.267, 8.193], [8.889, 10.408, 10.314], [2.261, 7.812, 10.063], [2.509, 8.99, 6.139], [0.082, 8.399, 14.236], [2.26, 10.498, 5.614], [3.072, 1.493, 10.271], [4.19, 7.248, 8.41], [8.236, 1.189, 9.316], [9.948, 6.637, 5.846], [6.011, 10.142, 7.78], [7.526, 5.428, 6.152], [4.9, 6.906, 9.863], [5.747, 3.474, 6.554], [10.391, 10.007, 16.347], [4.978, 2.168, 7.094], [6.193, 7.586, 19.91], [2.862, 2.02, 15.409], [4.911, 2.234, 8.737], [9.001, 5.64, 6.701], [0.373, 6.017, 13.068], [5.216, 6.1, 6.514], [1.629, 1.094, 8.038], [2.883, 0.945, 14.171], [0.963, 3.523, 8.201], [7.573, 5.752, 12.363], [10.08, 9.307, 10.407], [6.46, 1.914, 11.444], [1.997, 0.781, 11.254], [0.375, 7.611, 12.841], [4.557, 5.402, 10.375], [4.482, 7.872, 11.167], [0.916, 10.153, 10.777], [6.573, 4.87, 8.607], [2.074, 9.091, 7.692], [8.36, 4.469, 13.006], [5.527, 0.713, 10.904], [1.972, 10.226, 14.787], [7.159, 1.229, 12.703], [0.907, 9.141, 15.443], [6.244, 4.941, 7.0], [4.938, 7.596, 7.042], [1.471, 7.997, 8.687], [6.199, 8.6, 7.314], [1.042, 6.544, 6.163], [1.518, 5.007, 5.879], [0.704, 3.779, 6.599], [9.954, 9.77, 20.459], [4.536, 4.819, 15.738], [6.396, 6.649, 22.804], [9.896, 4.126, 22.614], [6.341, 4.122, 20.61], [8.145, 5.533, 23.096], [8.141, 9.413, 24.549], [6.181, 10.401, 18.666], [6.396, 4.124, 22.612], [7.795, 7.324, 17.314], [2.895, 6.648, 22.805], [7.513, 2.686, 19.852], [4.645, 5.534, 23.096], [1.144, 0.286, 23.081], [8.148, 6.974, 24.616], [5.483, 2.43, 17.547], [9.894, 1.405, 22.796], [4.664, 2.75, 20.51], [1.226, 0.166, 21.02], [9.495, 3.396, 18.344], [4.621, 5.305, 20.879], [4.643, 9.414, 24.553], [4.645, 6.973, 24.619], [6.579, 9.354, 15.43], [6.392, 9.377, 22.6], [4.643, 4.16, 24.565], [9.895, 6.651, 22.794], [4.643, 1.718, 24.61], [9.895, 9.38, 22.598], [6.396, 8.123, 24.186], [4.73, 6.472, 19.046], [3.246, 10.386, 18.645], [2.895, 9.374, 22.599], [8.132, 6.621, 19.162], [9.706, 2.582, 20.107], [3.268, 7.668, 19.717], [7.542, 4.337, 16.219], [1.144, 5.534, 23.094], [9.895, 8.121, 24.181], [1.146, 4.16, 24.566], [1.144, 1.717, 24.612], [3.366, 4.643, 12.651], [2.895, 8.123, 24.187], [2.894, 1.4, 22.794], [4.823, 7.27, 17.251], [3.456, 3.519, 16.745], [9.895, 2.867, 24.194], [6.394, 2.866, 24.192], [1.486, 5.512, 20.909], [4.628, 1.336, 19.07], [8.143, 4.16, 24.568], [8.489, 8.616, 19.577], [2.893, 4.124, 22.611], [9.899, 0.832, 19.172], [7.95, 5.398, 20.906], [4.643, 0.284, 23.08], [1.14, 6.972, 24.616], [6.394, 1.401, 22.798], [7.438, 3.152, 17.776], [2.836, 3.866, 20.367], [8.144, 1.718, 24.614], [2.75, 9.491, 20.383], [0.898, 8.45, 19.857], [4.56, 7.815, 14.41], [4.67, 10.408, 20.852], [1.143, 9.412, 24.552], [1.382, 6.55, 19.314], [8.145, 0.287, 23.081], [10.027, 6.222, 18.821], [8.217, 1.659, 16.653], [6.561, 9.476, 20.429], [2.895, 2.866, 24.19], [6.498, 6.451, 15.548], [2.786, 6.115, 14.608], [9.95, 8.256, 11.669], [9.983, 2.607, 14.433], [4.176, 9.349, 16.368], [3.017, 2.588, 18.529], [5.942, 9.274, 13.155], [2.027, 7.838, 12.599], [1.764, 4.289, 16.18], [4.382, 0.382, 14.068], [1.91, 8.076, 16.154], [3.001, 5.212, 18.686], [7.627, 7.15, 13.161], [0.243, 3.694, 12.547], [8.103, 9.674, 17.139], [0.289, 2.106, 16.657], [1.079, 2.954, 20.387], [8.128, 0.151, 21.032], [6.457, 5.08, 18.738], [7.587, 2.674, 14.51]]}, "structure_after_r2SCAN": {"cell_angstrom": [10.5, 10.5, 30.0], "elements": "O O Si O Si O O O O O Si Si O O O O O O O Si O O Si O O O O O Si O O O O Si O Si O Si O O Si O O O Si O O O Si O Si Si Si Si Si O O O O O O O O O Si Si Si Si O Si O Si Hf O O O Hf Hf O O O O O O Hf Hf O O O O O O O O O O O O O O O Hf Hf O O Hf Hf O O Hf Hf O O O Hf O O Hf Hf Hf O Hf O O O O O Hf O O Hf Hf O Hf O O O O Hf Hf O O Hf Hf Ac Ac O O Ac O Pm O O O O O O Ac Pm Ac O O O Ac", "tags": "00010011011110000011101100110101000001010110010010111111110011111000000011221221212122212111122122222211211112222122112211212112221121111212111211111111111111111111", "positions_angstrom": [[3.497, 2.172, 6.479], [4.709, 10.22, 8.806], [0.591, 2.062, 8.841], [8.229, 5.638, 10.647], [2.102, 1.363, 6.489], [1.678, 7.81, 5.381], [0.769, 2.194, 10.484], [2.088, 1.383, 12.646], [9.574, 1.588, 8.497], [7.562, 2.352, 10.172], [7.635, 6.013, 9.217], [3.086, 8.7, 11.143], [5.47, 3.253, 11.602], [1.025, 2.388, 5.824], [9.637, 4.157, 6.572], [4.038, 8.484, 6.033], [7.383, 0.137, 8.448], [5.687, 0.768, 6.639], [6.349, 5.365, 12.612], [4.984, 4.781, 11.9], [3.273, 10.274, 10.91], [10.448, 8.305, 9.114], [4.384, 1.013, 9.764], [6.592, 7.244, 9.548], [1.365, 6.654, 7.762], [8.922, 6.267, 8.193], [8.878, 10.414, 10.342], [2.28, 7.81, 10.07], [2.509, 8.99, 6.139], [0.436, 8.756, 14.348], [2.26, 10.498, 5.614], [3.12, 1.92, 10.26], [4.19, 7.248, 8.41], [8.236, 1.189, 9.316], [9.948, 6.637, 5.846], [6.011, 10.142, 7.78], [7.526, 5.428, 6.152], [4.995, 7.021, 9.84], [5.747, 3.474, 6.554], [10.714, 10.404, 16.461], [4.978, 2.168, 7.094], [6.654, 8.135, 19.494], [3.41, 2.228, 14.897], [4.911, 2.234, 8.737], [9.001, 5.64, 6.701], [0.982, 6.471, 13.149], [5.216, 6.1, 6.514], [1.629, 1.094, 8.038], [3.098, 0.994, 13.889], [0.963, 3.523, 8.201], [7.882, 5.961, 12.218], [10.144, 9.382, 10.388], [6.464, 2.019, 11.369], [1.978, 1.008, 11.013], [0.746, 8.032, 12.91], [4.717, 5.576, 10.49], [4.618, 8.114, 11.029], [0.968, 10.29, 10.543], [6.573, 4.87, 8.607], [2.074, 9.091, 7.692], [8.964, 5.02, 12.974], [5.586, 0.768, 10.865], [2.33, 10.471, 14.937], [7.211, 1.405, 12.63], [1.208, 9.462, 15.626], [6.244, 4.941, 7.0], [4.938, 7.596, 7.042], [1.471, 7.997, 8.687], [6.199, 8.6, 7.314], [1.042, 6.544, 6.163], [1.518, 5.007, 5.879], [0.704, 3.779, 6.599], [10.324, 10.549, 19.94], [4.958, 5.246, 15.425], [6.784, 7.296, 22.296], [10.284, 4.773, 22.106], [6.679, 4.719, 20.1], [8.534, 6.181, 22.588], [8.53, 10.06, 24.042], [6.501, 10.876, 18.142], [6.784, 4.772, 22.104], [8.246, 7.859, 16.868], [3.284, 7.295, 22.297], [7.742, 3.196, 19.423], [5.033, 6.182, 22.588], [1.532, 0.933, 22.574], [8.537, 7.621, 24.108], [5.839, 2.84, 17.034], [10.283, 2.052, 22.288], [4.982, 3.433, 20.037], [1.616, 0.872, 20.542], [9.722, 4.199, 17.966], [4.995, 5.954, 20.424], [5.031, 10.061, 24.046], [5.034, 7.62, 24.111], [7.014, 9.908, 15.018], [6.781, 10.024, 22.092], [5.032, 4.807, 24.057], [10.284, 7.298, 22.286], [5.031, 2.365, 24.102], [10.284, 10.027, 22.09], [6.784, 8.77, 23.678], [5.112, 7.08, 18.609], [3.579, 11.099, 18.19], [3.284, 10.022, 22.092], [8.55, 7.237, 18.686], [9.974, 3.628, 19.816], [3.75, 8.4, 19.263], [7.817, 4.604, 15.698], [1.532, 6.181, 22.587], [10.284, 8.769, 23.673], [1.534, 4.807, 24.059], [1.533, 2.364, 24.104], [3.634, 4.861, 12.756], [3.284, 8.77, 23.679], [3.283, 2.048, 22.286], [5.202, 7.764, 16.796], [3.993, 3.754, 16.114], [10.284, 3.514, 23.686], [6.783, 3.514, 23.684], [1.884, 6.264, 20.397], [4.994, 1.964, 18.657], [8.532, 4.807, 24.06], [8.885, 9.277, 19.068], [3.282, 4.771, 22.103], [10.216, 1.772, 18.956], [8.478, 5.796, 20.385], [5.032, 0.932, 22.572], [1.529, 7.62, 24.108], [6.783, 2.048, 22.29], [7.812, 3.586, 17.33], [3.17, 4.615, 19.834], [8.533, 2.365, 24.106], [3.122, 10.167, 19.9], [1.303, 9.198, 19.386], [5.006, 8.153, 14.115], [5.079, 11.076, 20.379], [1.532, 10.06, 24.044], [1.8, 7.353, 18.735], [8.533, 0.935, 22.573], [10.45, 6.914, 18.388], [8.674, 2.066, 16.394], [6.953, 10.05, 19.929], [3.283, 3.514, 23.682], [6.908, 6.794, 15.177], [3.171, 6.698, 14.704], [10.188, 8.487, 11.766], [10.671, 2.863, 14.331], [4.749, 9.919, 16.047], [3.416, 3.256, 18.022], [6.302, 9.509, 12.835], [2.301, 8.54, 12.549], [2.253, 4.564, 15.68], [4.479, 0.304, 13.559], [2.084, 8.376, 16.476], [3.347, 5.955, 18.237], [7.704, 7.488, 12.718], [1.208, 4.108, 12.679], [8.409, 10.189, 16.735], [0.786, 2.604, 16.674], [1.4, 3.731, 19.829], [8.463, 0.735, 20.56], [6.819, 5.679, 18.276], [8.336, 2.944, 14.082]]}, "notes_on_the_results": {"known_limit": "Where our DFT code holds a lanthanide's 4f shell in the core, it uses pslibrary's PAW files with an added f projector. That projector was set by agreement with VASP, so a repeat in VASP isn't wholly independent. "}, "run_times": ["melt and quench of 2 cells with the learned potential PET-MAD, 64 runs (164 atoms): 2,032 to 6,404 s each on 4 vCPUs (AMD EPYC, Intel Xeon).", "r²SCAN relaxation in our DFT code, 127 runs (164 atoms): 385 to 2,608 s each on 16 vCPUs (AMD EPYC, Intel Xeon).", "HSE06 single point in our DFT code, 4 runs (164 atoms): 927 to 1,540 s each on 16 vCPUs (AMD EPYC)."]}